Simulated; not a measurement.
{"material": "amorphous SiO₂/largely crystalline HfO₂ with an oxide layer of 50% Be and 50% P", "family": "dipole layers between amorphous silica and largely crystalline hafnia", "design": {"dopant": "Be", "codopant": "P", "share": 50}, "added_cations_1e14_per_cm2": {"Be": 3.63, "P": 3.63}, "method": "Learned potentials made this structure. NEP89 quenched the two films, and PET-MAD relaxed them, and then, with every mass set to 25 u, melted the middle of the stack at 5000 K, held it at 3200 K for 4.5 ps, cooled it to 1400 K in 9 ps and then to 100 K, and relaxed it. r²SCAN at 500 eV (PAW, Γ point, dipole correction) then relaxed it for up to 12 steps, towards 0.12 eV/Å. Atoms tagged 0 stayed where the potentials put them, and those tagged 2 moved as one body. The undoped stacks' and crystalline oxides' values were calculated beforehand in the DFT code, with the same PAW files. A threshold shift is the vacuum step of a blank, which is the same stack with a layer of HfO₂, less this stack's. In trials with P alone, no chain of bonds joined the silica to the hafnia in 3 of 16 cells. The shift of such a cell is that of two separate faces with the oxide between them, and not of a bonded gate stack.", "check_against_measurements": "This method missed its check: for six elements, differences between mean shifts were 0.32 V off, where 0.25 was allowed and predicting no change gives 0.44. That supports a large change's direction, and not its size. The other quantities are unchecked. No measured shift was compared for Be. No measured shift was compared for P.", "limits": "There is no silicon channel, gate metal or fixed charge, and the layer was put at the interface by hand. The potentials have no explicit long-range electrostatics. PET-MAD's energies favour large dipoles more than r²SCAN's do, so it probably exaggerates differences between layers. The slab's free faces can set its gap. The melt's height is fixed by an assumed volume for each oxide, which the added thickness mostly repeats.", "note": "This is one small glass. Its step scatters from glass to glass by 0.6 to 1.2 V, depending on the layer, so only the mean of many is a prediction. A state's shares are as the DFT code divides it among the atoms, and another division would give other shares.", "zero_of_the_shifts": "The blank only adds HfO₂ to HfO₂, which should shift nothing, yet its vacuum step lies 0.26 ± 0.05 V from that of the stack with no layer, for an unknown cause. So the zero of these shifts is unsure by about that much, and those from the blank were mostly more negative than the measured ones. This layer's mean shift is negative from the blank and positive from the stack with no layer, so the calculation doesn't show which way it moves a threshold.", "threshold_shift_of_all_cells_V": {"mean": -0.254, "standard_error": 0.106, "cells": 126, "mean_from_the_stack_with_no_layer": 0.026}, "r2SCAN": {"vacuum_step_hafnia_less_silica_eV": -1.272, "slab_gap_eV": 4.053, "highest_filled_state_shares": {"Si": 0.0, "O": 0.95, "Hf": 0.02, "Be": 0.0, "P": 0.03}, "lowest_empty_state_shares": {"Si": 0.0, "O": 0.4, "Hf": 0.6, "Be": 0.0, "P": 0.0}, "threshold_shift_V": -1.033, "largest_force_left_eV_per_angstrom": 0.085, "dopants": {"Be": {"effective_coordination_number": 2.73, "oxygen_bond_angstrom": 1.53, "share_of_its_oxygens_on_Si": 0.8, "share_of_its_oxygens_on_Hf": 0.2}, "P": {"effective_coordination_number": 3.83, "oxygen_bond_angstrom": 1.533, "share_of_its_oxygens_on_Si": 0.13, "share_of_its_oxygens_on_Hf": 0.67}}, "Si_O_Si_bridges": 41, "oxygens_on_one_Si": 13, "O_O_bonds": 0}, "structure_from_the_learned_potentials": {"cell_angstrom": [10.5, 10.5, 29.0], "elements": "Si O Si Si Si O O Si O O Si O O O O O Si O Si O O O O Si O Si Si O O O O Si O O O Si Si Si O O O Si Si Si Si O Si O O O O O O Si O O Si O O O O O O O O O Si O O Si O O Hf Hf O O O O Hf O Hf O O O O O O O Hf O O O O Hf Hf O O O Hf Hf O O Hf Hf O O O Hf O O O O O O O Hf Hf O Hf O O O O O O O O Hf O Hf O Hf Hf O O Hf O Hf O Hf O Hf Hf O Be O O O P P O P O Be O O P O O O O Be Be O O O", "tags": "0001010000011000011101010110001101000011101101101010110000110100111010112122212111221112112122221221222122112211222122111122111212112112212211111111111111111111111111", "positions_angstrom": [[4.517, 4.554, 6.209], [3.075, 4.313, 6.902], [4.161, 9.939, 6.226], [0.365, 8.984, 14.865], [8.043, 7.101, 6.291], [4.189, 0.703, 10.266], [4.951, 3.144, 5.552], [3.866, 0.668, 8.707], [1.1, 3.578, 8.569], [8.564, 9.489, 8.657], [5.426, 1.963, 6.569], [0.011, 9.89, 10.712], [0.728, 3.332, 12.708], [9.339, 2.092, 8.297], [1.422, 2.11, 6.461], [8.844, 5.83, 5.695], [1.598, 0.598, 7.042], [9.117, 2.526, 14.938], [3.632, 0.643, 11.802], [7.984, 9.635, 11.235], [9.036, 8.365, 6.353], [6.45, 7.598, 11.59], [6.899, 2.22, 7.135], [3.927, 5.82, 13.554], [2.257, 0.732, 8.52], [7.315, 8.68, 12.314], [9.142, 9.167, 10.169], [7.51, 6.721, 7.789], [4.508, 1.939, 7.923], [8.569, 0.456, 6.4], [2.482, 9.988, 11.833], [0.082, 6.669, 10.999], [5.689, 4.797, 7.316], [2.945, 4.528, 13.459], [2.621, 10.382, 6.006], [6.006, 6.187, 8.088], [9.541, 4.578, 6.41], [8.461, 1.982, 6.916], [7.515, 0.839, 13.51], [5.68, 6.073, 9.646], [0.886, 5.937, 9.83], [9.264, 9.726, 7.19], [2.336, 3.49, 12.353], [5.88, 6.081, 11.259], [1.624, 3.633, 7.016], [0.379, 9.745, 13.412], [0.996, 9.365, 11.948], [5.227, 0.574, 5.754], [7.607, 8.619, 13.814], [0.638, 4.596, 6.151], [9.345, 7.566, 10.371], [5.017, 7.252, 7.367], [1.015, 7.742, 11.809], [5.964, 1.252, 13.561], [9.304, 4.631, 8.044], [4.519, 5.859, 5.218], [5.155, 7.275, 5.74], [0.322, 10.137, 7.235], [3.415, 7.164, 14.203], [4.977, 0.263, 12.664], [6.736, 7.377, 5.357], [2.515, 4.037, 10.863], [4.384, 8.617, 5.319], [4.37, 9.854, 7.865], [9.894, 7.684, 14.777], [9.881, 3.456, 10.478], [9.889, 3.936, 12.034], [8.979, 3.137, 5.894], [4.473, 6.04, 12.042], [10.008, 3.449, 8.929], [3.014, 2.01, 12.381], [9.929, 5.561, 12.019], [3.723, 2.88, 22.262], [2.132, 6.575, 19.637], [8.966, 1.469, 21.777], [3.725, 1.507, 23.736], [1.976, 3.997, 21.96], [7.272, 2.662, 20.173], [0.224, 2.883, 22.258], [7.162, 0.146, 19.512], [5.531, 1.226, 19.637], [9.53, 4.979, 19.24], [5.472, 1.469, 21.776], [3.721, 6.767, 23.707], [5.217, 5.375, 14.528], [4.044, 5.519, 19.425], [10.452, 10.37, 19.393], [1.978, 9.254, 21.948], [5.591, 6.863, 19.589], [3.491, 2.602, 20.096], [7.224, 4.328, 23.781], [0.271, 7.644, 19.926], [3.72, 4.325, 23.782], [0.227, 8.137, 22.228], [5.472, 5.475, 23.346], [8.972, 3.994, 21.966], [9.105, 7.829, 17.766], [3.73, 9.563, 23.766], [8.976, 0.213, 23.354], [0.434, 9.017, 17.937], [5.472, 3.995, 21.97], [0.226, 4.328, 23.775], [7.226, 8.134, 22.232], [3.644, 3.84, 18.458], [0.223, 6.767, 23.7], [5.469, 6.722, 21.754], [3.829, 0.075, 19.798], [8.842, 6.796, 19.53], [5.481, 9.252, 21.951], [1.976, 6.727, 21.75], [0.802, 3.598, 16.309], [3.686, 7.957, 20.108], [7.221, 1.509, 23.738], [0.228, 9.565, 23.766], [0.226, 1.508, 23.727], [8.867, 1.069, 19.771], [3.728, 8.135, 22.23], [7.221, 6.768, 23.709], [7.322, 3.721, 18.368], [6.839, 9.685, 16.199], [5.292, 7.947, 18.042], [7.165, 2.586, 16.547], [8.968, 6.724, 21.751], [7.23, 9.564, 23.772], [5.448, 2.887, 18.489], [1.728, 4.827, 18.798], [0.354, 2.482, 20.079], [1.975, 5.475, 23.339], [10.023, 9.696, 16.156], [7.221, 2.881, 22.263], [9.003, 2.325, 18.294], [8.291, 8.277, 15.801], [8.973, 5.475, 23.341], [5.37, 0.909, 15.107], [7.262, 7.921, 20.184], [5.479, 0.213, 23.355], [1.98, 1.471, 21.775], [0.084, 3.657, 18.258], [8.976, 9.252, 21.949], [1.979, 0.213, 23.352], [7.029, 6.721, 15.694], [1.954, 1.124, 19.624], [3.743, 9.162, 18.283], [4.302, 9.239, 15.927], [3.199, 8.346, 15.095], [5.888, 2.778, 13.098], [7.411, 4.417, 14.87], [2.109, 7.761, 18.027], [6.322, 5.385, 15.569], [8.218, 3.361, 15.793], [2.204, 1.591, 15.433], [5.443, 10.28, 16.153], [6.875, 4.952, 11.72], [1.71, 4.703, 9.854], [5.049, 0.295, 17.573], [1.801, 8.779, 15.504], [2.089, 2.758, 16.297], [3.311, 3.705, 16.457], [7.082, 5.568, 19.191], [5.921, 4.88, 16.924], [8.87, 4.312, 16.836], [8.513, 1.964, 13.613], [6.984, 3.686, 12.517], [2.002, 2.373, 17.969], [2.017, 10.29, 18.044], [8.552, 3.194, 12.609]]}, "structure_after_r2SCAN": {"cell_angstrom": [10.5, 10.5, 29.0], "elements": "Si O Si Si Si O O Si O O Si O O O O O Si O Si O O O O Si O Si Si O O O O Si O O O Si Si Si O O O Si Si Si Si O Si O O O O O O Si O O Si O O O O O O O O O Si O O Si O O Hf Hf O O O O Hf O Hf O O O O O O O Hf O O O O Hf Hf O O O Hf Hf O O Hf Hf O O O Hf O O O O O O O Hf Hf O Hf O O O O O O O O Hf O Hf O Hf Hf O O Hf O Hf O Hf O Hf Hf O Be O O O P P O P O Be O O P O O O O Be Be O O O", "tags": "0001010000011000011101010110001101000011101101101010110000110100111010112122212111221112112122221221222122112211222122111122111212112112212211111111111111111111111111", "positions_angstrom": [[4.517, 4.554, 6.209], [3.075, 4.313, 6.902], [4.161, 9.939, 6.226], [0.265, 8.923, 14.792], [8.043, 7.101, 6.291], [4.187, 0.706, 10.261], [4.951, 3.144, 5.552], [3.866, 0.668, 8.707], [1.1, 3.578, 8.569], [8.564, 9.489, 8.657], [5.426, 1.963, 6.569], [-0.015, 9.847, 10.702], [0.681, 3.275, 12.692], [9.339, 2.092, 8.297], [1.422, 2.11, 6.461], [8.844, 5.83, 5.695], [1.598, 0.598, 7.042], [9.105, 2.429, 14.807], [3.607, 0.572, 11.78], [7.95, 9.562, 11.217], [9.036, 8.365, 6.353], [6.317, 7.596, 11.545], [6.899, 2.22, 7.135], [3.854, 5.743, 13.522], [2.257, 0.732, 8.52], [7.194, 8.656, 12.283], [9.122, 9.118, 10.16], [7.51, 6.721, 7.789], [4.508, 1.939, 7.923], [8.569, 0.456, 6.4], [2.48, 9.898, 11.759], [0.055, 6.625, 11.002], [5.689, 4.797, 7.316], [2.917, 4.42, 13.443], [2.621, 10.382, 6.006], [6.006, 6.187, 8.088], [9.541, 4.578, 6.41], [8.461, 1.982, 6.916], [7.47, 0.764, 13.434], [5.637, 6.037, 9.631], [0.898, 5.888, 9.867], [9.264, 9.726, 7.19], [2.295, 3.391, 12.341], [5.784, 6.061, 11.249], [1.624, 3.633, 7.016], [0.4, 9.739, 13.383], [0.981, 9.318, 11.917], [5.227, 0.574, 5.754], [7.448, 8.557, 13.787], [0.638, 4.596, 6.151], [9.342, 7.519, 10.331], [5.017, 7.252, 7.367], [0.972, 7.696, 11.824], [5.921, 1.177, 13.512], [9.304, 4.631, 8.044], [4.519, 5.859, 5.218], [5.155, 7.275, 5.74], [0.322, 10.137, 7.235], [3.284, 7.042, 14.211], [4.955, 0.168, 12.616], [6.736, 7.377, 5.357], [2.495, 3.92, 10.85], [4.384, 8.617, 5.319], [4.37, 9.854, 7.865], [9.779, 7.649, 14.612], [9.878, 3.436, 10.47], [9.847, 3.896, 12.026], [8.979, 3.137, 5.894], [4.357, 6.018, 12.001], [10.008, 3.449, 8.929], [2.956, 1.906, 12.391], [9.883, 5.519, 12.013], [3.742, 2.627, 22.136], [2.15, 6.35, 19.508], [8.985, 1.216, 21.65], [3.744, 1.255, 23.61], [1.994, 3.745, 21.833], [7.298, 2.439, 20.051], [0.243, 2.63, 22.131], [7.159, -0.052, 19.352], [5.531, 1.026, 19.511], [9.518, 4.75, 19.121], [5.49, 1.216, 21.65], [3.74, 6.514, 23.581], [5.197, 5.333, 14.434], [4.058, 5.315, 19.258], [10.447, 10.148, 19.231], [1.997, 9.001, 21.822], [5.611, 6.657, 19.455], [3.506, 2.383, 19.962], [7.242, 4.075, 23.654], [0.296, 7.411, 19.81], [3.739, 4.072, 23.656], [0.245, 7.885, 22.102], [5.49, 5.223, 23.22], [8.991, 3.742, 21.839], [9.139, 7.626, 17.631], [3.748, 9.311, 23.64], [8.995, -0.04, 23.228], [0.472, 8.808, 17.75], [5.49, 3.743, 21.844], [0.244, 4.075, 23.648], [7.245, 7.881, 22.106], [3.658, 3.622, 18.32], [0.241, 6.515, 23.574], [5.488, 6.47, 21.628], [3.837, -0.146, 19.732], [8.869, 6.591, 19.395], [5.499, 8.999, 21.825], [1.994, 6.474, 21.624], [0.809, 3.367, 16.192], [3.706, 7.727, 19.996], [7.239, 1.257, 23.611], [0.246, 9.312, 23.64], [0.244, 1.256, 23.601], [8.876, 0.848, 19.624], [3.746, 7.882, 22.103], [7.239, 6.515, 23.582], [7.342, 3.53, 18.266], [6.754, 9.57, 16.134], [5.321, 7.788, 17.937], [7.163, 2.448, 16.422], [8.986, 6.471, 21.624], [7.249, 9.312, 23.645], [5.471, 2.709, 18.393], [1.737, 4.602, 18.685], [0.36, 2.256, 19.953], [1.994, 5.223, 23.212], [9.923, 9.618, 16.076], [7.24, 2.628, 22.137], [9.009, 2.119, 18.152], [8.215, 8.178, 15.734], [8.992, 5.222, 23.214], [5.306, 0.803, 15.042], [7.286, 7.7, 20.058], [5.497, -0.04, 23.229], [1.998, 1.218, 21.648], [0.093, 3.446, 18.14], [8.994, 9.0, 21.822], [1.998, -0.039, 23.226], [7.023, 6.578, 15.652], [1.96, 0.901, 19.51], [3.746, 8.952, 18.221], [4.221, 9.119, 15.832], [3.07, 8.223, 15.098], [5.833, 2.704, 13.06], [7.377, 4.3, 14.772], [2.149, 7.544, 17.917], [6.291, 5.262, 15.484], [8.207, 3.242, 15.679], [2.164, 1.336, 15.319], [5.36, 10.159, 16.067], [6.774, 4.949, 11.757], [1.706, 4.645, 9.869], [4.973, 0.163, 17.488], [1.643, 8.61, 15.547], [2.081, 2.505, 16.185], [3.318, 3.434, 16.319], [7.1, 5.382, 19.038], [5.866, 4.711, 16.812], [8.874, 4.167, 16.722], [8.473, 1.886, 13.495], [6.911, 3.652, 12.5], [2.011, 2.142, 17.848], [2.041, 10.082, 17.949], [8.486, 3.144, 12.527]]}, "run_times": ["melt and quench of 2 cells with the learned potential PET-MAD, 64 runs (166 atoms): 2,256 to 5,092 s each on 4 vCPUs (AMD EPYC, Intel Xeon).", "r²SCAN relaxation, 126 runs (166 atoms): 120 to 810 s each on 16 vCPUs (AMD EPYC, Intel Xeon).", "HSE06 single point, 4 runs (166 atoms): 592 to 668 s each on 16 vCPUs (AMD EPYC, Intel Xeon)."]}